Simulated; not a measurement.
{"material": "amorphous Ge₃₄Sb₁₅Te₅₁", "nominal_atomic_percent": {"Ge": 34.0, "Sb": 15.0, "Te": 51.0}, "how_its_cells_were_made": "A learned potential (a NEP) cooled 6 melts of about 100 atoms (starting temperature 1200 K) at 0.7 to 2.1 K/ps, under 0.3 GPa, and another, PET-MAD, annealed them. VASP, in r²SCAN+rVV10 without spin, then relaxed each glass's atoms and volume at 0 K. The melts were cooled under a load, which was chosen to bring six trial glasses near their measured densities. So fast a quench leaves more disorder than a real glass has, and the composition may really crystallise or unmix.", "cells": 6, "density": {"method": "The volume that VASP's r²SCAN+rVV10 gave after the learned potential's quench.", "known_error": "It was about 4% under the measured density in 32 chalcogenide glasses and films.", "g_per_cm3": 5.65}, "thermal_conductivity": {"method": "Calculated by the harmonic theory of Allen and Feldman, in r²SCAN+rVV10 without spin, by our plane-wave PAW DFT code. That relaxed each cell's atoms again at its volume, to 0.003 eV/Å, and found its force constants by perturbation theory, at 300 eV and Γ. They were interpolated to 4×4×4 wavevectors. The long-ranged forces of the Born charges are left out in every cell, where the filled and empty levels at that k-point, which may be a defect's, lie within 0.5 eV, and the levels there are smeared by 0.05 eV. A mode's diffusivity sums its couplings to the others by the heat flux, and we gave that sum's delta function a Gaussian's standard deviation of 0.29 to 0.33 meV, which is four spacings of the lower half of the modes. The modes have Bose–Einstein statistics, and the structure is frozen at every temperature. Anharmonicity, the long free paths of sound waves, any electrons' heat and a film's interfaces are left out.", "known_error": "It usually reads low, and it failed its check on changes. For about 35 chalcogenide glasses and films at room temperature, it gave a median of about 0.75 of the measured value, and 0.6 to 1.15 for eight in ten. Most bulk selenides read about 0.7, as did Ge₂Sb₂Te₅, the best-measured film, while one laboratory's films and two Te-rich glasses mostly read high. It followed the changes among bulk Ge–Ga–Se glasses, but among like tellurides it did worse than assuming none. Other temperatures are unchecked, and many such glasses soften or crystallise below 600 K.", "numerical_tests": "In tests on about ten chalcogenide cells, another k-point moved the value at 300 K by up to 4%, and the recommended 500 eV by about 1% at most. Leaving out the Born charges' forces lowered it by 2 to 6%. VASP's force constants, with our own sum, gave 7% more in one cell. Twice the atoms moved GeSe₂'s by −1 ± 3%.", "at_300_k_w_per_m_k": 0.164, "its_standard_error_over_the_cells": 0.003, "by_cell_at_300_k_w_per_m_k": {"1": 0.173, "2": 0.152, "3": 0.17, "4": 0.162, "5": 0.159, "6": 0.167}, "thermal_diffusivity_at_300_k_mm2_per_s": 0.129, "by_temperature_w_per_m_k": {"100 K": 0.153, "150 K": 0.159, "200 K": 0.162, "250 K": 0.163, "300 K": 0.164, "400 K": 0.164, "500 K": 0.165, "600 K": 0.165}}, "minimum_thermal_conductivity": {"method": "Cahill and Pohl's formula, for comparison, with the speeds of sound from Voigt's averages of VASP's r²SCAN+rVV10 elastic constants. For those a learned potential proposed how the ions follow a strain.", "known_error": "It reads high. For about 35 chalcogenides, the value at 300 K was a median 1.3 times the measured one, and 1.1 to 2.1 for eight in ten. Such cells' Young's moduli average about 14% under the measured ones, so the speeds are probably a little low.", "longitudinal_and_transverse_speeds_km_per_s": [2.5, 1.36], "at_300_k_w_per_m_k": 0.28, "at_high_temperature_w_per_m_k": 0.29}, "thermodynamics": {"method": "Our harmonic sums over the same r²SCAN+rVV10 modes of our DFT code, at constant volume.", "known_error": "They weren't checked against measurements. They leave out anharmonicity, expansion, the glass transition and the configurational entropy.", "heat_capacity_j_per_g_k": {"100 K": 0.185, "150 K": 0.207, "200 K": 0.217, "250 K": 0.222, "300 K": 0.224, "400 K": 0.227, "500 K": 0.228, "600 K": 0.229}, "vibrational_entropy_at_300_k_j_per_k_and_mole_of_atoms": 46.8, "zero_point_energy_mev_per_atom": 19.9}, "vibrations": {"method": "Our sums over the same harmonic r²SCAN+rVV10 modes and Allen–Feldman diffusivities of our DFT code, with the cells pooled. A participation ratio is 1 where all atoms share a mode's energy equally.", "known_error": "They weren't checked against measurements. In four cells of various glasses, VASP's wavenumbers agreed within about 5 cm⁻¹ (root mean square). So small a cell describes the lowest band poorly, and overstates a localised mode's participation ratio.", "columns": ["per cent of the modes", "their mean diffusivity in mm²/s", "per cent of the conductivity at 300 K", "their mean participation ratio at Γ"], "by_wavenumber_per_cm": {"0 to 20": [2.5, 0.535, 10.5, 0.38], "20 to 40": [10.2, 0.307, 25.0, 0.47], "40 to 60": [15.1, 0.212, 25.5, 0.49], "60 to 80": [15.3, 0.156, 18.9, 0.48], "80 to 100": [10.1, 0.094, 7.4, 0.34], "100 to 120": [6.8, 0.057, 3.1, 0.22], "120 to 140": [8.1, 0.055, 3.5, 0.23], "140 to 160": [9.9, 0.046, 3.5, 0.23], "160 to 180": [8.2, 0.028, 1.7, 0.16], "180 to 200": [4.7, 0.013, 0.5, 0.08], "200 to 220": [3.9, 0.01, 0.3, 0.06], "220 to 240": [3.4, 0.007, 0.2, 0.05], "240 to 260": [0.9, 0.002, 0.0, 0.04], "260 to 280": [0.6, 0.001, 0.0, 0.03], "280 to 300": [0.1, 0.0, 0.0, 0.03]}}, "notes_on_the_results": {"remarks": ["2 of the 6 melts showed Bragg peaks at first, and ended amorphous only when cooled again, faster."]}, "run_times": ["r²SCAN+rVV10 relaxation, perturbation theory and Allen–Feldman sums in our DFT code, 6 runs (96 to 104 atoms): 893 to 3,234 s each on 16 vCPUs (AMD EPYC)."]}